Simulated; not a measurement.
{"formula": "CaCu9In2", "space_group": "R-3m", "property": "electric field gradients and quadrupole couplings", "method": {"name": "r²SCAN", "program": "dft", "known_error": "In our tests on 74 crystals, 83 quadrupole couplings of various elements lay typically 10% from the measured ones, and within 25% four times in five, though small ones can be far off."}, "notes": ["The gradients are for atoms at rest. Vzz is the tensor's principal value of largest size. A coupling is the size of eQVzz/h, for the isotope's tabulated quadrupole moment Q (Stone, IAEA, INDC(NDS)-0833, 2021). A site's number counts its element's sites in the structure's order.", "Spin–orbit coupling is left out, which can move the gradients at and beside In. In our tests it moved some heavy elements' by next to nothing, and Bi's in Bi₂Se₃ by over half."], "caution": "Some of these results are doubtful; see the notes after them.", "values": {"sites": {"Ca": {"Vzz_1e21_V_per_m2": 0.94, "asymmetry": 0.0, "isotope": "43Ca", "quadrupole_coupling_size_MHz": 0.927, "highest_NQR_line_MHz": 0.199}, "Cu1": {"Vzz_1e21_V_per_m2": -5.27, "asymmetry": 0.0, "Vzz_axis": "along c", "isotope": "63Cu", "quadrupole_coupling_size_MHz": 28.1, "highest_NQR_line_MHz": 14.0}, "Cu2": {"Vzz_1e21_V_per_m2": -6.26, "asymmetry": 0.0, "Vzz_axis": "along c", "isotope": "63Cu", "quadrupole_coupling_size_MHz": 33.3, "highest_NQR_line_MHz": 16.7}, "Cu3": {"Vzz_1e21_V_per_m2": -4.99, "asymmetry": 0.05, "Vzz_axis": "at 43° to its shortest bond (to Cu)", "isotope": "63Cu", "quadrupole_coupling_size_MHz": 26.6, "highest_NQR_line_MHz": 13.3}, "In": {"Vzz_1e21_V_per_m2": null}}}, "structure": {"cell": {"a": 5.029, "c": 23.969}, "sites": [["Ca", "3a", 0, 0, 0], ["Cu", "3b", 0, 0, 0.5], ["Cu", "6c", 0, 0, 0.3337], ["Cu", "18h", 0.1649, 0.8351, 0.249], ["In", "6c", 0, 0, 0.1406]], "relaxed_in": "r²SCAN", "starting_structure": "a calculated one from the Alexandria database"}, "ground_state": {"method": "r²SCAN", "program": "dft", "energy_above_hull_meV_per_atom": 51, "magnetic_order": "none"}, "notes_on_the_results": {"notes": ["In 10²¹ V/m², Vzz comes out as −0.35 (asymmetry 0.00) at In. That isn't given as a value, since it changes much with the k-points.", "By Löwdin's projections, Cu1's d orbitals hold 9.78 electrons, and dxy + dx²−y² − (dxz + dyz)/2 − dz² is −0.01, with z along the axis of Vzz; Cu2's d orbitals hold 9.79 electrons, and dxy + dx²−y² − (dxz + dyz)/2 − dz² is +0.02, with z along the axis of Vzz; Cu3's d orbitals hold 9.77 electrons, and dxy + dx²−y² − (dxz + dyz)/2 − dz² is +0.01, with z along the axis of Vzz. These counts move charge from anions to cations, so they compare only between sites with like neighbours, and to about 0.03 electron. A positive imbalance makes Vzz more positive, but uneven p orbitals, which aren't counted, often outweigh it.", "At Ca, a coarser mesh of k-points may change the gradient by up to a quarter, or by 0.04 × 10²¹ V/m² where it is small.", "The remaining notes are on the crystal's structure and ground state.", "Another structure of this formula, one from Alexandria in space group P4/mbm, lies 17 meV per atom below the crystal."]}, "run_times": {"this_property": ["r²SCAN single point with electric field gradients (12 atoms, 1,323 k-points): 23 s on 16 vCPUs (AMD EPYC).", "r²SCAN single point with electric field gradients (12 atoms, 500 k-points): 28 s on 4 vCPUs (AMD EPYC).", "r²SCAN single point (12 atoms, 500 k-points): 33 s on 4 vCPUs (AMD EPYC).", "Together these used 10 vCPU-minutes."]}}